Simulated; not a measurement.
{"material": "amorphous SiO₂/largely crystalline HfO₂ with an oxide layer of 50% B and 50% Y", "family": "dipole layers between amorphous silica and largely crystalline hafnia", "design": {"dopant": "B", "codopant": "Y", "share": 50}, "added_cations_1e14_per_cm2": {"B": 3.63, "Y": 3.63}, "method": "Learned potentials made this structure. NEP89 quenched the two films, and PET-MAD relaxed them, and then, with every mass set to 25 u, melted the middle of the stack at 5000 K, held it at 3200 K for 4.5 ps, cooled it to 1400 K in 9 ps and then to 100 K, and relaxed it. r²SCAN at 500 eV (PAW, Γ point, dipole correction) then relaxed it for up to 12 steps, towards 0.12 eV/Å. Atoms tagged 0 stayed where the potentials put them, and those tagged 2 moved as one body. The undoped stacks' and crystalline oxides' values were calculated beforehand in the DFT code, with the same PAW files. A threshold shift is the vacuum step of a blank, which is the same stack with a layer of HfO₂, less this stack's.", "check_against_measurements": "This method missed its check: for six elements, differences between mean shifts were 0.32 V off, where 0.25 was allowed and predicting no change gives 0.44. That supports a large change's direction, and not its size. The other quantities are unchecked. No measured shift was compared for B. Measured with Y alone, in other stacks: −0.14 V for 0.1 nm of its oxide, and −0.22 V for 0.7 nm (Zheng et al., IEEE Transactions on Electron Devices, 2022).", "limits": "There is no silicon channel, gate metal or fixed charge, and the layer was put at the interface by hand. The potentials have no explicit long-range electrostatics. PET-MAD's energies favour large dipoles more than r²SCAN's do, so it probably exaggerates differences between layers. The slab's free faces can set its gap. The melt's height is fixed by an assumed volume for each oxide, which the added thickness mostly repeats.", "note": "This is one small glass. Its step scatters from glass to glass by 0.6 to 1.2 V, depending on the layer, so only the mean of many is a prediction. A state's shares are as the DFT code divides it among the atoms, and another division would give other shares.", "zero_of_the_shifts": "The blank only adds HfO₂ to HfO₂, which should shift nothing, yet its vacuum step lies 0.26 ± 0.05 V from that of the stack with no layer, for an unknown cause. So the zero of these shifts is unsure by about that much, and those from the blank were mostly more negative than the measured ones. This layer's mean shift is negative from the blank and positive from the stack with no layer, so the calculation doesn't show which way it moves a threshold.", "threshold_shift_of_all_cells_V": {"mean": -0.194, "standard_error": 0.08, "cells": 128, "mean_from_the_stack_with_no_layer": 0.071}, "r2SCAN": {"vacuum_step_hafnia_less_silica_eV": -1.179, "slab_gap_eV": 4.206, "highest_filled_state_shares": {"Si": 0.0, "O": 0.95, "Hf": 0.02, "Y": 0.01, "B": 0.02}, "lowest_empty_state_shares": {"Si": 0.0, "O": 0.41, "Hf": 0.59, "Y": 0.0, "B": 0.0}, "threshold_shift_V": 0.217, "largest_force_left_eV_per_angstrom": 0.105, "dopants": {"B": {"effective_coordination_number": 2.92, "oxygen_bond_angstrom": 1.379, "share_of_its_oxygens_on_Si": 0.17, "share_of_its_oxygens_on_Hf": 0.58}, "Y": {"effective_coordination_number": 4.77, "oxygen_bond_angstrom": 2.248, "share_of_its_oxygens_on_Si": 0.38, "share_of_its_oxygens_on_Hf": 0.5}}, "Si_O_Si_bridges": 43, "oxygens_on_one_Si": 10, "O_O_bonds": 0}, "structure_from_the_learned_potentials": {"cell_angstrom": [10.5, 10.5, 29.0], "elements": "Si O Si O O Si Si O Si O O O O Si O Si O O O O Si O Si O O Si Si Si O O O O Si O O Si O O O Si O O O Si O Si O O O O O O O Si Si O O O O O O O Si Si Si O Si O O Si O O Hf Hf Hf Hf Hf O O O Hf Hf O Hf Hf O O O O O O Hf O O O O O O Hf Hf O Hf O O O O O O Hf O O O Hf O Hf O Hf Hf O O O O O Hf O Hf O O O O O Hf Hf O Hf Hf O O O O O O O O O O O O Y Y O O B O O Y O O B Y B O O B", "tags": "11110010100100000000010111100001010100101010001010110011000111111111001122212222211122112112121211111212111212122212112122121212122112212111212211111111111111111111", "positions_angstrom": [[7.405, 4.846, 9.227], [6.022, 2.085, 11.879], [2.491, 2.841, 9.904], [0.209, 8.548, 14.882], [0.617, 8.298, 5.829], [5.634, 7.336, 8.51], [6.236, 3.729, 11.847], [6.863, 6.361, 8.96], [10.089, 8.309, 13.395], [8.092, 10.269, 7.906], [0.619, 5.64, 5.965], [4.808, 7.99, 9.74], [3.835, 1.949, 5.339], [0.667, 4.243, 6.795], [4.625, 6.351, 7.684], [8.202, 0.136, 6.311], [4.425, 3.103, 7.581], [7.179, 9.641, 5.499], [0.771, 4.534, 8.394], [8.822, 2.155, 8.54], [4.677, 1.736, 8.419], [6.346, 4.095, 10.245], [8.435, 2.931, 7.173], [2.753, 9.805, 9.62], [7.561, 4.141, 12.655], [4.079, 5.187, 13.716], [5.093, 0.836, 12.213], [1.352, 7.004, 6.425], [7.817, 1.752, 6.188], [5.42, 7.312, 5.338], [9.778, 3.491, 6.473], [3.665, 1.28, 12.954], [3.579, 0.453, 5.982], [9.897, 1.66, 12.032], [2.006, 3.444, 6.362], [3.879, 9.068, 10.514], [9.753, 10.49, 5.831], [1.272, 7.04, 8.059], [4.822, 6.181, 14.745], [5.799, 8.831, 5.904], [4.906, 10.192, 11.098], [2.869, 7.014, 5.877], [1.79, 2.83, 11.375], [7.788, 0.97, 8.954], [6.238, 1.427, 8.743], [0.658, 9.84, 6.327], [8.78, 5.04, 10.032], [2.009, 0.063, 5.772], [1.542, 6.348, 10.534], [0.725, 9.852, 7.936], [8.222, 0.408, 10.445], [9.526, 9.602, 12.55], [3.978, 0.544, 7.56], [3.627, 3.347, 6.185], [2.112, 6.987, 11.934], [1.596, 1.715, 9.045], [5.976, 8.555, 7.497], [4.214, 4.76, 5.586], [7.401, 4.099, 7.696], [2.855, 5.949, 12.9], [3.095, 8.25, 11.677], [3.943, 2.074, 9.852], [0.64, 2.627, 12.492], [1.682, 5.664, 9.091], [9.583, 0.219, 11.351], [4.968, 4.492, 12.53], [1.38, 0.086, 9.228], [10.447, 3.994, 12.965], [4.566, 9.791, 5.421], [4.319, 6.324, 6.081], [0.337, 10.311, 10.428], [2.793, 4.423, 9.497], [6.784, 4.421, 22.13], [9.372, 2.668, 23.229], [4.121, 9.67, 23.222], [8.525, 2.865, 19.542], [9.374, 9.668, 23.226], [8.225, 0.921, 23.654], [5.375, 6.169, 21.646], [2.653, 6.17, 21.842], [1.538, 4.421, 22.133], [10.416, 6.273, 19.447], [1.515, 0.982, 20.025], [5.434, 2.461, 19.3], [9.371, 6.167, 23.228], [5.415, 4.424, 23.605], [3.711, 3.634, 19.234], [9.286, 10.169, 19.159], [0.165, 7.923, 23.595], [5.264, 5.832, 18.408], [3.438, 3.952, 14.591], [1.538, 7.921, 22.125], [5.441, 1.738, 17.243], [8.223, 4.421, 23.657], [3.364, 8.796, 16.164], [0.164, 4.416, 23.603], [4.349, 0.797, 19.378], [8.763, 7.485, 19.484], [7.837, 9.024, 18.546], [0.746, 9.735, 19.323], [5.51, 9.333, 17.895], [6.787, 7.916, 22.127], [1.087, 7.881, 20.018], [2.65, 2.673, 21.845], [0.583, 9.578, 17.23], [9.887, 0.797, 16.034], [2.861, 6.502, 17.508], [0.126, 2.663, 21.647], [1.743, 2.686, 19.014], [7.905, 6.167, 21.835], [8.897, 4.908, 19.312], [5.372, 2.679, 21.646], [6.788, 0.921, 22.127], [2.65, 9.671, 21.834], [7.096, 6.111, 19.251], [5.414, 0.922, 23.594], [3.885, 0.118, 17.264], [4.576, 9.224, 19.768], [8.224, 7.914, 23.654], [0.879, 3.712, 16.029], [7.9, 2.672, 21.84], [2.974, 7.924, 23.652], [7.038, 1.293, 20.005], [4.121, 2.672, 23.232], [7.286, 7.072, 17.375], [1.535, 0.92, 22.128], [10.278, 2.617, 18.71], [2.974, 0.919, 23.653], [0.076, 6.939, 17.584], [0.123, 9.672, 21.641], [5.415, 7.921, 23.598], [1.586, 7.795, 16.419], [2.368, 2.545, 15.323], [2.974, 4.424, 23.662], [4.123, 6.171, 23.231], [3.431, 5.768, 19.25], [5.374, 9.666, 21.639], [5.425, 0.109, 13.71], [8.877, 7.229, 13.612], [7.273, 2.89, 17.966], [0.13, 6.166, 21.648], [8.753, 9.242, 16.707], [0.164, 0.916, 23.601], [7.897, 9.668, 21.845], [6.449, 8.051, 19.959], [1.104, 1.959, 13.911], [3.642, 0.831, 15.285], [7.29, 2.238, 15.667], [4.92, 7.205, 16.624], [8.996, 7.038, 15.894], [2.778, 9.56, 18.603], [0.984, 6.08, 15.392], [6.689, 2.245, 16.84], [2.484, 1.83, 17.327], [1.47, 4.753, 19.761], [9.132, 5.433, 12.109], [0.671, 7.474, 12.505], [9.426, 4.863, 15.61], [9.898, 10.096, 16.592], [9.312, 2.629, 15.057], [4.227, 0.671, 14.08], [3.732, 7.532, 20.044], [6.678, 4.195, 20.057], [0.32, 4.931, 15.673]]}, "structure_after_r2SCAN": {"cell_angstrom": [10.5, 10.5, 29.0], "elements": "Si O Si O O Si Si O Si O O O O Si O Si O O O O Si O Si O O Si Si Si O O O O Si O O Si O O O Si O O O Si O Si O O O O O O O Si Si O O O O O O O Si Si Si O Si O O Si O O Hf Hf Hf Hf Hf O O O Hf Hf O Hf Hf O O O O O O Hf O O O O O O Hf Hf O Hf O O O O O O Hf O O O Hf O Hf O Hf Hf O O O O O Hf O Hf O O O O O Hf Hf O Hf Hf O O O O O O O O O O O O Y Y O O B O O Y O O B Y B O O B", "tags": "11110010100100000000010111100001010100101010001010110011000111111111001122212222211122112112121211111212111212122212112122121212122112212111212211111111111111111111", "positions_angstrom": [[7.402, 4.844, 9.202], [6.009, 2.07, 11.863], [2.498, 2.921, 9.791], [-0.246, 8.76, 14.706], [0.617, 8.298, 5.829], [5.634, 7.336, 8.51], [6.216, 3.701, 11.84], [6.863, 6.361, 8.96], [9.895, 8.434, 13.178], [8.092, 10.269, 7.906], [0.619, 5.64, 5.965], [4.774, 7.982, 9.716], [3.835, 1.949, 5.339], [0.667, 4.243, 6.795], [4.625, 6.351, 7.684], [8.202, 0.136, 6.311], [4.425, 3.103, 7.581], [7.179, 9.641, 5.499], [0.771, 4.534, 8.394], [8.822, 2.155, 8.54], [4.677, 1.736, 8.419], [6.385, 4.102, 10.26], [8.435, 2.931, 7.173], [2.75, 9.865, 9.594], [7.562, 4.041, 12.693], [4.014, 5.265, 13.58], [4.986, 0.867, 12.111], [1.352, 7.004, 6.425], [7.817, 1.752, 6.188], [5.42, 7.312, 5.338], [9.778, 3.491, 6.473], [3.48, 1.372, 12.59], [3.579, 0.453, 5.982], [9.748, 1.873, 11.888], [2.006, 3.444, 6.362], [3.858, 9.085, 10.471], [9.753, 10.49, 5.831], [1.272, 7.04, 8.059], [4.756, 6.346, 14.507], [5.799, 8.831, 5.904], [4.936, 10.169, 11.039], [2.869, 7.014, 5.877], [1.66, 2.959, 11.17], [7.788, 0.97, 8.954], [6.238, 1.427, 8.743], [0.658, 9.84, 6.327], [8.796, 5.036, 9.959], [2.009, 0.063, 5.772], [1.419, 6.362, 10.508], [0.725, 9.852, 7.936], [8.158, 0.436, 10.428], [9.452, 9.763, 12.387], [3.978, 0.544, 7.56], [3.627, 3.347, 6.185], [2.013, 7.052, 11.865], [1.672, 1.775, 8.876], [5.976, 8.555, 7.497], [4.214, 4.76, 5.586], [7.401, 4.099, 7.696], [2.773, 5.971, 12.756], [3.028, 8.288, 11.609], [3.944, 2.121, 9.843], [0.536, 2.804, 12.311], [1.662, 5.69, 9.076], [9.554, 0.395, 11.255], [4.962, 4.513, 12.471], [1.405, 0.172, 9.166], [10.424, 4.213, 12.761], [4.566, 9.791, 5.421], [4.319, 6.324, 6.081], [0.342, 10.544, 10.367], [2.841, 4.513, 9.414], [6.119, 4.685, 21.745], [8.707, 2.932, 22.844], [3.456, 9.934, 22.836], [7.904, 3.117, 19.166], [8.709, 9.931, 22.841], [7.56, 1.185, 23.269], [4.71, 6.433, 21.26], [1.989, 6.434, 21.456], [0.873, 4.685, 21.747], [9.805, 6.538, 19.085], [0.889, 1.253, 19.635], [4.807, 2.72, 18.917], [8.706, 6.43, 22.843], [4.75, 4.687, 23.22], [3.094, 3.888, 18.848], [8.643, 10.45, 18.772], [-0.5, 8.187, 23.21], [4.686, 6.103, 18.114], [3.34, 4.113, 14.513], [0.873, 8.185, 21.74], [4.823, 2.056, 16.864], [7.559, 4.685, 23.271], [2.87, 9.016, 15.774], [-0.5, 4.68, 23.217], [3.751, 1.02, 18.991], [8.157, 7.75, 19.136], [7.223, 9.276, 18.154], [0.104, 10.025, 18.937], [4.964, 9.585, 17.529], [6.122, 8.18, 21.741], [0.44, 8.165, 19.633], [1.986, 2.937, 21.46], [-0.044, 9.948, 16.876], [9.191, 1.055, 15.55], [2.335, 6.773, 17.228], [-0.538, 2.927, 21.261], [1.111, 2.963, 18.63], [7.24, 6.431, 21.45], [8.299, 5.156, 18.965], [4.707, 2.943, 21.26], [6.123, 1.185, 21.742], [1.986, 9.935, 21.448], [6.525, 6.363, 18.913], [4.749, 1.186, 23.208], [3.327, 0.334, 16.894], [3.97, 9.462, 19.387], [7.56, 8.177, 23.269], [0.564, 4.062, 15.843], [7.235, 2.936, 21.455], [2.31, 8.188, 23.267], [6.403, 1.554, 19.622], [3.457, 2.936, 22.846], [6.73, 7.312, 17.031], [0.87, 1.184, 21.742], [9.651, 2.883, 18.317], [2.309, 1.183, 23.267], [-0.529, 7.206, 17.23], [-0.542, 9.936, 21.256], [4.75, 8.185, 23.212], [1.09, 8.112, 16.205], [2.023, 2.875, 15.169], [2.309, 4.688, 23.277], [3.458, 6.435, 22.846], [2.86, 6.036, 18.958], [4.709, 9.93, 21.253], [5.094, 0.246, 13.674], [8.641, 7.394, 13.247], [6.672, 3.176, 17.585], [-0.535, 6.43, 21.263], [8.159, 9.486, 16.324], [-0.5, 1.18, 23.215], [7.232, 9.932, 21.459], [5.828, 8.306, 19.589], [1.012, 2.126, 13.689], [3.162, 1.068, 14.958], [6.62, 2.642, 15.262], [4.429, 7.435, 16.315], [8.476, 7.274, 15.563], [2.156, 9.743, 18.166], [0.61, 6.378, 15.118], [6.055, 2.59, 16.454], [1.94, 2.008, 17.039], [0.856, 5.022, 19.405], [9.02, 5.542, 12.003], [0.606, 7.623, 12.449], [9.072, 5.11, 15.177], [9.268, 10.388, 16.182], [8.617, 2.923, 14.584], [3.854, 0.856, 13.83], [3.083, 7.821, 19.753], [6.054, 4.439, 19.682], [-0.037, 5.217, 15.371]]}, "run_times": ["melt and quench of 2 cells with the learned potential PET-MAD, 64 runs (164 atoms): 2,114 to 5,485 s each on 4 vCPUs (AMD EPYC, Intel Xeon).", "r²SCAN relaxation, 128 runs (164 atoms): 118 to 1,173 s each on 16 vCPUs (AMD EPYC, Intel Xeon).", "HSE06 single point, 4 runs (164 atoms): 602 to 1,145 s each on 16 vCPUs (Intel Xeon)."]}